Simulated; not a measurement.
{"formula": "TlBe2(BO3)F2", "space_group": "R32", "property": "lattice thermal conductivity", "of": {"temperature_K": 600}, "method": {"name": "the phonons' Boltzmann equation with three-phonon, four-phonon and isotope scattering, and wave-like tunnelling between branches, on forces from r²SCAN", "program": "The DFT code, phono3py 4.13 and FourPhonon 1.3, with our own scripts for the force constants", "known_error": "In our tests near 300 K, some in PBEsol, crystals that were too anharmonic for this method or had imaginary modes came out at 0.3 to 4 times the measured value."}, "notes": ["Wavevectors q are in the reciprocal axes of the conventional cell.", "The vibrations are calculated without spin–orbit coupling, which can shift them with such heavy atoms.", "The remaining notes are on the crystal's structure and ground state.", "The gap in r²SCAN is typically 20 to 30% too narrow, by our tests.", "With spin–orbit coupling a gap in r²SCAN is usually too narrow, so it needn't be nearer the real one than the gap without."], "caution": "Some of these results are doubtful; see the notes after them.", "structure": {"cell": {"a": 4.439, "c": 19.669}, "sites": [["Tl", "3a", 0, 0, 0], ["Be", "6c", 0, 0, 0.195], ["B", "3b", 0, 0, 0.5], ["O", "9e", 0.3088, 0, 0.5], ["F", "6c", 0, 0, 0.273]], "relaxed_in": "r²SCAN", "starting_structure": "a measured one from the Crystallography Open Database"}, "values": {"conductivity_W_per_m_K": null}, "ground_state": {"method": "r²SCAN", "program": "dft", "energy_above_hull_meV_per_atom": 0, "magnetic_order": "none"}, "notes_on_the_results": {"notes": ["The conductivity isn't settled, since at 600 K the calculated widths of its phonons are on average 20.4% of their frequencies, counting none as over 100%, and we trust this perturbation theory only up to 8%. Without four-phonon scattering, whose calculated rates are unsure once they are so high, the mean width would be 8.5%. The fitted force constants give no imaginary phonon.", "The solution itself came to 1.77 W/(m K), as a mean over directions. That and the figures below may be far off, and count as no values. In our tests, crystals that were too anharmonic mostly came out at 0.4 to 0.9 times their measured conductivities, but CuI at 4 times. The force constants were fitted to the forces in 158 randomly displaced supercells, with Born charges found by perturbation theory with r²SCAN.", "By direction, the solution came to 2.36 W/(m K) in the plane of a and b, and 0.60 along c.", "The heat capacity is 2.83 MJ/(m³ K). In displacements as large as classical thermal motion's, the cubic forces are 20% of the harmonic ones. The strongest bonds set that figure, which says little of a loosely held atom. Over all the modes, most of which carry little heat, the phonons' widths are on average 20.4% of their frequencies, and would be 8.5% without four-phonon scattering. Four-phonon collisions make 34% of the scattering of those that carry the heat.", "Half of the heat is carried by phonons below 450 cm⁻¹, and nine tenths below 623, in a spectrum that reaches 1405 and whose widest gap runs from 1067 to 1303. Half is carried by free paths of over 1.6 nm, in modes that hold 5.6% of the heat capacity. Half is carried by phonons that are faster than 4.1 km/s, and half by those that live longer than 0.42 ps. These medians follow whichever modes still carry the heat, so more scattering can raise them. Those figures are of the mean over directions. In the worst one, half of the heat is carried by modes that hold 1.4% of the heat capacity, and the carriers' velocities have a median component that way of 1.6 km/s, and their lifetimes a median of 0.23 ps. In the best, those are 3.5%, 3.2 km/s and 0.42 ps.", "By frequency, 25% of the heat is carried below 300 cm⁻¹, and from there, in steps of 100 cm⁻¹, the shares are 17, 16, 28, 8 and 1%, with 5% above 800. By branch, counted from the lowest at each wavevector, the first 6 carry 2, 1, 2, 1, 1 and 1%, and the other 21 together 92%.", "These are the 8 modes with the largest shares of the heat on this mesh of 1,089 wavevectors, each with its number of equivalent wavevectors, its frequency, speed and lifetime, and their joint share: branch 10 at q = (2/11, 1/11, 1), ×12, 264 cm⁻¹, 7.0 km/s, 0.43 ps, 0.8%; branch 11 at q = (2/11, 2/11, 2/3), ×12, 322 cm⁻¹, 5.8 km/s, 0.54 ps, 0.7%; branch 11 at q = (2/11, 2/11, 1), ×12, 322 cm⁻¹, 5.8 km/s, 0.53 ps, 0.7%; branch 10 at q = (1/11, 2/11, 2/3), ×12, 262 cm⁻¹, 6.9 km/s, 0.38 ps, 0.7%; branch 11 at q = (2/11, 2/11, 1/3), ×12, 322 cm⁻¹, 5.8 km/s, 0.51 ps, 0.7%; branch 10 at q = (1/11, 2/11, 1), ×12, 263 cm⁻¹, 6.9 km/s, 0.36 ps, 0.7%; branch 16 at q = (2/11, 1/11, 1/3), ×12, 590 cm⁻¹, 5.1 km/s, 0.74 ps, 0.6%; branch 16 at q = (1/11, 2/11, 1), ×12, 589 cm⁻¹, 5.0 km/s, 0.75 ps, 0.6%. The modes nearest Γ also stand for the longer waves that the mesh misses, so their shares, and those of the lowest frequencies, depend on the mesh. The four-phonon rates are sampled at random, so the lifetime and share of a mode that is scattered mostly that way can be far off.", "It would be 41% higher without four-phonon scattering, 1% higher with one isotope of each element, and 1% lower by relaxation times, which treat every collision as resisting the flow. Tunnelling between modes gives 36% of it, or 0.64 W/(m K), which is left out of the shares of the heat above. In grains of 100 nm, whose walls scatter every phonon, it is 1.75 W/(m K), or 99% as much. Of the heat in those grains, tunnelling aside, half is carried below 450 cm⁻¹ and nine tenths below 623, and the lowest three branches carry 5%. With the bulk crystal's tunnelling, the conductivity within such a grain is 2.33 W/(m K) along a, 2.33 along b and 0.59 along c. Tunnelling isn't calculated again for the mean values without four-phonon scattering, with one isotope of each element and in grains, but is held at 0.64 W/(m K).", "By the fitted force constants, the lowest optical mode at Γ is 45 cm⁻¹, moving the atoms mostly perpendicular to c, with 35% of its kinetic energy on O, 35% on Tl, 12% on F and 11% on Be; and the lowest mode of the waves that double the cell, at q = (0, 1/2, 1), is 25 cm⁻¹, moving the atoms mostly along c, with 79% of its kinetic energy on Tl and 14% on F. Under 40 cm⁻¹ the fit can be off by tens of cm⁻¹, and can hide a weak instability.", "At 600 K its phonons are strongly damped. Heat then also shifts their frequencies, which is left out, and can change the value by a third or more. The widths and the four-phonon share may be too high, and the conductivity too low, since the crystal has stiff bonds, with phonons up to 1405 cm⁻¹, and where such bonds swing, as in a molecular ion, this method can overstate four-phonon scattering.", "A separate calculation of its harmonic spectrum, by frozen waves, found no imaginary mode at its own wavevectors."]}, "run_times": {"this_property": ["Drawing of randomly displaced supercells: 2 s on 4 vCPUs (AMD EPYC).", "r²SCAN single point, 160 runs: from 7 s (27 atoms, 6 k-points) to 25 s (45 atoms, 2×2×2 k-mesh) on 4 vCPUs (AMD EPYC), summing to 36 min.", "r²SCAN single point, 2 runs (45 atoms, 12 k-points): 10 to 13 s each on 16 vCPUs (AMD EPYC).", "r²SCAN DFPT permittivity and Born charges with their ground state (9 atoms, 108 k-points, further k-points of its own for the field's response): 20 s on 4 vCPUs (AMD EPYC).", "phono3py and FourPhonon, phonon Boltzmann transport with three-phonon scattering and randomly sampled four-phonon processes, after a fit of force constants to given forces (9 atoms, 1,089 three-phonon q-points): 3.7 min on 16 vCPUs (Intel Xeon).", "Together these used 3.5 vCPU-hours."]}}